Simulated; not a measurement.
{"material": "amorphous Ta₀.₉Ti₀.₁O₂.₄₅ on GaN", "family": "amorphous insulators on GaN and silicon carbide", "design": {"channel": "GaN", "host": "Ta", "guest": "Ti", "share": 0.1, "nitrogen": 0}, "what": "one cell of amorphous Ta₀.₉Ti₀.₁O₂.₄₅", "formula": "Ta26Ti3O71", "method": "Quenched from the melt with the learned potential PET-MAD, which also gave the vibrations, and relaxed with its cell in r²SCAN (our DFT code). The gap with vibrations is from one snapshot, so its difference from the gap at rest is noisy. A gap is at Γ. It passes over one filled level for every 20 anions, and up to as many empty ones that are spread over fewer than ten atoms. The optical permittivity is from r²SCAN in VASP.", "check_against_measurements": {"summary": "Barriers for holes were compared with 18 photoemission values from three groups, mostly of simple oxides on GaN. A change of insulator within one group's values was 0.63 eV off, against 1.03 eV for predicting no change, but among the metal oxides alone it was hardly better than predicting no change. Barriers for electrons failed the same check (1.6 eV off, no better than no change), and oxynitrides, the interface's own dipole and the other properties are unchecked.", "properties": {"barrier for holes": {"bar": "missed, with an error in a change of 0.63 eV, where 0.5 was allowed and predicting no change gives 1.03", "least_change_taken_as_resolved": "0.65 eV"}}, "failed": {"barrier for electrons": "an error in a change of 1.63 eV, against a bar of 0.50 and 1.60 for predicting no change"}}, "known_limit": "Against 12 measured cases on GaN and SiC, ten of this method's conduction edges were within about 0.8 eV, as often high as low. MgO's was about 3 eV too low, and that of an oxide of Al and Ti 1.5 eV too high. So a change in the barrier for electrons between insulators was no better than predicting none.", "caveats": ["By our own rule, a cell is partly crystallised if its cations' strongest Bragg peak is over half a perfect crystal's. Glassy ones have 0.15 to 0.4 of it, and some lie between.", "The hybrid's gaps of these glasses can miss those of real films by about 2 eV either way. Silica's is 9.9 eV against a measured 8.9 (Afanas'ev and Stesmans, 2000), and MgO's barriers on GaN are 2.3 eV for holes and 0.1 for electrons, against a measured 1.2 and 2.8 (Supardan and colleagues, 2019)."], "quench_ps": 14.4, "partly_crystallised": false, "density_g_cm3": 6.631, "optical_permittivity_zz": 4.036, "gap_ev": {"r2scan": 3.935, "hse06": 4.982, "dielectric_dependent_pbe0": 5.728, "dielectric_dependent_pbe0_with_vibrations": 5.535}, "cations": {"Ta": {"anions_around": 5.423, "median_bond_angstrom": 1.938}, "Ti": {"anions_around": 5.0, "median_bond_angstrom": 1.864}}, "largest_force_left_ev_angstrom": 0.015, "structure_from_learned_potential": {"lattice_angstrom": [[11.413, 0.0, 0.0], [0.0, 11.413, 0.0], [0.0, 0.0, 11.413]], "sites_fractional": [["O", 0.6973, 0.476, 0.1187], ["Ta", 0.6438, 0.8165, 0.4705], ["Ta", 0.0418, 0.2342, 0.1996], ["Ta", 0.7328, 0.1852, 0.3089], ["O", 0.7983, 0.7166, 0.1333], ["O", 0.2138, 0.4014, 0.9154], ["O", 0.3683, 0.1681, 0.6535], ["Ta", 0.0843, 0.0404, 0.4628], ["Ta", 0.2738, 0.8385, 0.064], ["O", 0.873, 0.1819, 0.1876], ["O", 0.4279, 0.3204, 0.4636], ["O", 0.401, 0.3708, 0.7378], ["Ta", 0.9937, 0.0917, 0.7564], ["Ta", 0.5397, 0.9669, 0.212], ["O", 0.0409, 0.3561, 0.3003], ["O", 0.5579, 0.9527, 0.5366], ["O", 0.7095, 0.68, 0.3857], ["O", 0.7368, 0.8321, 0.9197], ["Ta", 0.6533, 0.5461, 0.5127], ["O", 0.6773, 0.0577, 0.9576], ["Ta", 0.5924, 0.9254, 0.8996], ["Ta", 0.0806, 0.5405, 0.6088], ["O", 0.603, 0.184, 0.633], ["O", 0.0402, 0.1081, 0.3213], ["O", 0.8385, 0.1057, 0.6773], ["O", 0.5652, 0.3761, 0.919], ["O", 0.0256, 0.2596, 0.794], ["O", 0.0722, 0.5049, 0.7672], ["O", 0.6287, 0.6894, 0.5892], ["Ta", 0.7257, 0.6076, 0.2264], ["O", 0.4559, 0.1047, 0.1438], ["O", 0.6822, 0.0684, 0.1898], ["Ti", 0.5023, 0.4006, 0.3404], ["O", 0.8286, 0.3021, 0.3833], ["O", 0.2371, 0.5401, 0.5594], ["O", 0.161, 0.0552, 0.7893], ["O", 0.9769, 0.9235, 0.7278], ["Ta", 0.3894, 0.695, 0.8283], ["O", 0.0349, 0.2991, 0.0458], ["O", 0.3544, 0.9414, 0.656], ["O", 0.639, 0.8799, 0.3145], ["O", 0.3796, 0.8321, 0.197], ["Ta", 0.8183, 0.7014, 0.8808], ["O", 0.2016, 0.1887, 0.17], ["O", 0.2756, 0.6491, 0.3278], ["O", 0.4187, 0.479, 0.2326], ["Ta", 0.0995, 0.659, 0.284], ["O", 0.77, 0.2615, 0.0028], ["O", 0.8436, 0.7214, 0.7234], ["Ta", 0.48, 0.2953, 0.6162], ["O", 0.7772, 0.8858, 0.5523], ["O", 0.3829, 0.3214, 0.0647], ["O", 0.2655, 0.8026, 0.4892], ["O", 0.0086, 0.9015, 0.4912], ["O", 0.3388, 0.1945, 0.8942], ["O", 0.4697, 0.5515, 0.4542], ["O", 0.5472, 0.8948, 0.0632], ["O", 0.6433, 0.477, 0.3519], ["O", 0.5276, 0.7662, 0.8552], ["Ta", 0.3462, 0.6552, 0.5024], ["O", 0.4696, 0.7774, 0.446], ["O", 0.2779, 0.7958, 0.8962], ["O", 0.9551, 0.7288, 0.9689], ["O", 0.6512, 0.9655, 0.745], ["O", 0.4441, 0.995, 0.8644], ["Ta", 0.3289, 0.1627, 0.0675], ["Ta", 0.3818, 0.9275, 0.4887], ["Ta", 0.6987, 0.0493, 0.6133], ["O", 0.7267, 0.0939, 0.4398], ["O", 0.7144, 0.5744, 0.897], ["Ta", 0.3243, 0.0617, 0.7678], ["O", 0.049, 0.569, 0.4143], ["O", 0.5931, 0.2667, 0.2966], ["Ta", 0.3787, 0.3786, 0.906], ["O", 0.13, 0.8079, 0.126], ["Ta", 0.7152, 0.4172, 0.9688], ["O", 0.0309, 0.6958, 0.6079], ["O", 0.4405, 0.9979, 0.3463], ["Ta", 0.9227, 0.4361, 0.4075], ["O", 0.2459, 0.0291, 0.4603], ["O", 0.9215, 0.0891, 0.9104], ["Ta", 0.4033, 0.6463, 0.2085], ["O", 0.0883, 0.566, 0.1652], ["O", 0.8889, 0.4397, 0.9159], ["O", 0.9756, 0.7689, 0.2701], ["O", 0.5978, 0.4216, 0.6062], ["O", 0.5641, 0.6654, 0.1983], ["O", 0.0096, 0.4031, 0.5515], ["Ti", 0.9409, 0.8073, 0.1153], ["O", 0.8137, 0.5125, 0.5181], ["O", 0.8634, 0.5304, 0.2829], ["O", 0.0488, 0.1296, 0.5918], ["Ta", 0.0423, 0.3828, 0.8938], ["Ti", 0.9298, 0.8227, 0.6205], ["Ta", 0.8122, 0.1008, 0.0354], ["O", 0.3314, 0.6614, 0.0679], ["O", 0.4014, 0.5463, 0.8884], ["O", 0.3808, 0.6813, 0.6663], ["O", 0.27, 0.9997, 0.0341], ["O", 0.89, 0.9539, 0.0976]]}, "structure_after_r2scan": {"lattice_angstrom": [[11.198, 0.104, 0.134], [0.104, 11.808, 0.353], [0.134, 0.353, 11.347]], "sites_fractional": [["O", 0.6769, 0.4788, 0.123], ["Ta", 0.6558, 0.8086, 0.4766], ["Ta", 0.0488, 0.2458, 0.1902], ["Ta", 0.7582, 0.1861, 0.3053], ["O", 0.7674, 0.7182, 0.1349], ["O", 0.2023, 0.3896, 0.8831], ["O", 0.369, 0.1867, 0.6597], ["Ta", 0.0962, 0.0506, 0.4628], ["Ta", 0.2293, 0.8535, 0.0499], ["O", 0.8914, 0.1703, 0.1804], ["O", 0.4436, 0.3302, 0.4631], ["O", 0.4126, 0.3813, 0.7352], ["Ta", 0.9963, 0.0812, 0.756], ["Ta", 0.562, 0.9695, 0.2138], ["O", 0.0546, 0.3767, 0.2693], ["O", 0.5699, 0.9565, 0.5236], ["O", 0.697, 0.6706, 0.3876], ["O", 0.742, 0.8293, 0.9253], ["Ta", 0.6647, 0.542, 0.5245], ["O", 0.6727, 0.0508, 0.9604], ["Ta", 0.5924, 0.92, 0.9068], ["Ta", 0.0676, 0.5431, 0.5894], ["O", 0.6041, 0.1745, 0.6295], ["O", 0.0419, 0.1419, 0.3381], ["O", 0.8406, 0.0903, 0.6766], ["O", 0.5592, 0.3761, 0.915], ["O", 0.0179, 0.2505, 0.7784], ["O", 0.0367, 0.5001, 0.7483], ["O", 0.6659, 0.678, 0.601], ["Ta", 0.7064, 0.6033, 0.2279], ["O", 0.4687, 0.1056, 0.1461], ["O", 0.6952, 0.0751, 0.1979], ["Ti", 0.5164, 0.3813, 0.3253], ["O", 0.8427, 0.3104, 0.3612], ["O", 0.2321, 0.5495, 0.5782], ["O", 0.1655, 0.0579, 0.8018], ["O", 0.9944, 0.9211, 0.7276], ["Ta", 0.3806, 0.6984, 0.8705], ["O", 0.0342, 0.3036, 0.0327], ["O", 0.3628, 0.9629, 0.6552], ["O", 0.6616, 0.8766, 0.319], ["O", 0.2186, 0.8164, 0.2184], ["Ta", 0.8064, 0.6936, 0.8783], ["O", 0.2023, 0.1819, 0.1669], ["O", 0.3051, 0.6483, 0.3576], ["O", 0.4107, 0.4626, 0.2264], ["Ta", 0.126, 0.6863, 0.2862], ["O", 0.7471, 0.2568, 0.027], ["O", 0.857, 0.7292, 0.7266], ["Ta", 0.4933, 0.3014, 0.6192], ["O", 0.7851, 0.8833, 0.5546], ["O", 0.3693, 0.3174, 0.0612], ["O", 0.2744, 0.8075, 0.5089], ["O", 0.018, 0.9148, 0.4823], ["O", 0.3497, 0.1929, 0.895], ["O", 0.4832, 0.5613, 0.5133], ["O", 0.5437, 0.8901, 0.0809], ["O", 0.6315, 0.4731, 0.3641], ["O", 0.5241, 0.7689, 0.8751], ["Ta", 0.3563, 0.6582, 0.5402], ["O", 0.4849, 0.7768, 0.4868], ["O", 0.2602, 0.8091, 0.8853], ["O", 0.9355, 0.6892, 0.9752], ["O", 0.6465, 0.9587, 0.7475], ["O", 0.4438, 0.9934, 0.8711], ["Ta", 0.3379, 0.1582, 0.0664], ["Ta", 0.3872, 0.9256, 0.4945], ["Ta", 0.6988, 0.0425, 0.6104], ["O", 0.7517, 0.0976, 0.4412], ["O", 0.7061, 0.5689, 0.8979], ["Ta", 0.3295, 0.0714, 0.7713], ["O", 0.0538, 0.5798, 0.4017], ["O", 0.6091, 0.2602, 0.2881], ["Ta", 0.3698, 0.3826, 0.9018], ["O", 0.069, 0.8581, 0.0326], ["Ta", 0.703, 0.4116, 0.9761], ["O", 0.0277, 0.7006, 0.5839], ["O", 0.4377, 0.9521, 0.326], ["Ta", 0.9379, 0.4398, 0.3861], ["O", 0.2615, 0.0349, 0.4479], ["O", 0.9205, 0.0901, 0.9121], ["Ta", 0.375, 0.6175, 0.2067], ["O", 0.1835, 0.5957, 0.1767], ["O", 0.8645, 0.4092, 0.8987], ["O", 0.984, 0.7541, 0.2306], ["O", 0.6261, 0.4052, 0.6158], ["O", 0.5317, 0.657, 0.2207], ["O", 0.031, 0.4015, 0.5253], ["Ti", 0.9153, 0.8055, 0.0917], ["O", 0.8308, 0.5063, 0.5073], ["O", 0.8571, 0.5375, 0.2718], ["O", 0.0646, 0.1253, 0.5966], ["Ta", 0.0271, 0.3709, 0.8678], ["Ti", 0.9414, 0.8289, 0.6182], ["Ta", 0.8063, 0.0992, 0.0361], ["O", 0.352, 0.7132, 0.0598], ["O", 0.3783, 0.541, 0.9224], ["O", 0.3732, 0.6794, 0.7059], ["O", 0.2736, 0.0039, 0.0418], ["O", 0.8584, 0.9484, 0.0995]]}, "run_times": ["r²SCAN and HSE06 on the channel's crystal in our DFT code (4 atoms): 11 s on 16 vCPUs (Intel Xeon).", "melt, quench and vibrations of the glass with PET-MAD, 6 runs (100 atoms): 1,506 to 2,053 s each on 4 vCPUs (AMD EPYC).", "r²SCAN relaxation of the glass in our DFT code, 6 runs (100 atoms): 267 to 587 s each on 16 vCPUs (AMD EPYC, Intel Xeon).", "levels of the glass in our DFT code, once with HSE06 and twice with dielectric-dependent PBE0, 6 runs (100 atoms): 223 to 721 s each on 16 vCPUs (AMD EPYC, Intel Xeon).", "melt and quench of the insulator on the channel with PET-MAD, 10 runs (277 atoms): 678 to 1,717 s each on 16 vCPUs (AMD EPYC, Intel Xeon).", "r²SCAN relaxation of the stack in our DFT code, 10 runs (367 atoms): 344 to 980 s each on 16 vCPUs (AMD EPYC, Intel Xeon)."]}